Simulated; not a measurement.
{"film": "amorphous Ga–Zn oxide (Ga:Zn = 1:1)", "defect": "one added H", "method": "Plane-wave PAW DFT in VASP 6.6.1, with the potentials In_d, Ga_d_GW, Zn, O and H, at 450 eV, in a periodic amorphous cell of about 72 metal atoms, made self-consistent at the one k-point (¼, ¼, ¼). Each run begins with a rough one in PBEsol, which in a charged cell gives a BRMIX warning, as it starts from neutral atoms. Every run is a single point at a structure that r²SCAN relaxed in our DFT code, in a cell that a learned potential had quenched. A defect's structure is a minimum from a search about one site. It needn't be the lowest there, nor its charge the stable one. The cell has one defect for about 100 O, and a uniform background cancels any charge. Its O are matched to the perfect film's by the least movement, which also names any vacant site, and a distance from the defect is from the nearest of that site and its H. r²SCAN and LAK are meta-GGAs, and HSE06 is a screened hybrid. A shift is a core electron's binding energy, as XPS sees it, less its element's mean in the perfect cell. An initial-state shift has no hole, and is that of the depth of r²SCAN's 1s level, for the metals too. A shift with the hole comes from the cost in total energy of taking an electron from one atom's O 1s, In 3d, Ga 2p or Zn 2p shell and out of the cell, while the valence electrons relax, without spin, and the atoms and the other core electrons are held. That cost less the 1s level's depth is set against its mean over eight O, or two atoms of that metal, drawn at random from the perfect cell, and the difference is added to the initial-state shift. A defect's cell is aligned with the perfect one on the levels of the half of the atoms that lie furthest from the defect. The atoms described are any hydroxyl's O, the nearest metal to any H on metal and, where electrons are trapped, the nearby metal or pair of metals whose spheres gain most s electrons in r²SCAN. Beside an H, those must also match the metals that hold the electrons in our DFT code. If that leaves no O or no metal, the most changed one is added, which is that within 4 Å whose 1s level the defect moves most, up or down. In, Ga and Zn count as bonded to O within 2.65, 2.35 and 2.5 Å, and to H within 2.45, 2.2 and 2.25, and H to O within 1.3.", "film's_making": "The film is modelled by 8 cubic, periodic and stoichiometric cells of 162 atoms, with no surface and no hydrogen of their own. A learned potential cooled each from a melt, at 10 K/ps from 1,900 to 700 K, at no pressure. r²SCAN relaxed the cells to zero pressure, though a cube keeps a shear stress of about 1 GPa, and aged them: it put a vacancy (neutral, and +2) or a proton at each O, or a hydride beside each metal atom, relaxed, undid that and relaxed again, and kept any form that was over 0.04 eV lower with no O–O or metal–metal bond. A wider search can still find lower ones. A sputtered or ALD film isn't made so, and its structure may differ.", "known_errors": "An initial-state shift can have the wrong sign beside a defect: in our first 450 or so defects, r²SCAN's hole added 0.4 to 1.0 eV at a hydroxyl, and took 0.3 to 1.0 eV from a metal with trapped electrons, 0.2 ± 0.1 from a hydride's metal and 0.1 ± 0.2 from an O beside a vacancy. Beside a charged defect that was alone, with no free carriers, the shifts would be roughly 0.2 eV higher for each positive charge and lower for each negative one, which can be 100% of them, and that isn't added. The few drawn atoms leave the zero of the shifts with a hole unsure by about 0.04 eV, or 8% of a shift of 0.5 eV. In five defects' cells, a cutoff of 600 eV or four k-points moved r²SCAN's shifts by at most 0.01 eV, or 2% of their mean size. Between gases, such shifts were within about 5% of those of PySCF with all electrons, though each metal had only two or three gases. No larger cell was tried, and no second code has repeated a film.", "lab_check": "Against hydroxyls' measured O 1s shifts in eight crystalline hydroxides and oxyhydroxides, r²SCAN's were 14% (0.16 eV) off on average, mostly too small, which passes our bar of 25%. LAK's and HSE06's were 12% off. In amorphous InGaZnO₄, ZnGa₂O₄ and ZnAl₂O₄, seven separations of O 1s from a metal's line, less the same in that metal's own oxide, were 92% (0.23 eV) off in r²SCAN, which misses that bar, though the sources themselves scatter by 0.1 to 0.3 eV. The shifts of metal–metal bonds in GaSe and InSe had the right sign and were 33% too small, but are too few for a test. No shift at a vacancy or a hydride was checked.", "series": "XPS shifts: added H atoms in amorphous Ga–Zn oxide (Ga:Zn = 1:1)", "cell": {"name": "cell 5, site 79", "atoms_with_no_defect": "Ga36 Zn36 O90", "side_Å": 12.7, "film's_density_g/cm³": 5.17}, "charge": "+1", "hydrogen_is": "a hydroxyl", "atoms_within_4_Å_of_the_defect_or_described_below,_by_their_numbers_in_this_cell,_xyz_in_Å": "H 162: 0.00 0.00 0.00; O 141: -0.55 -0.63 -0.50; O 116: 1.38 0.83 1.36; Zn 61: 0.66 -0.88 -2.12; Ga 32: -0.39 -2.24 0.82; Zn 47: -2.32 0.59 -0.43; O 126: 2.20 -0.22 -1.15; Ga 10: 2.44 -0.58 0.68; O 138: -1.84 1.45 1.22; O 145: -1.06 -1.25 2.19; O 79: 1.45 -2.30 0.48; Zn 66: 1.19 2.68 0.61; Ga 30: -1.53 0.44 2.71; O 98: 1.36 2.55 -1.35; Ga 21: 2.67 1.36 -1.90; Ga 33: 1.48 0.53 3.19; O 76: -3.35 -0.99 -0.73; O 122: -0.15 -0.17 -3.68; O 86: -1.61 -3.35 -0.09; O 94: 2.33 -1.13 2.87; O 77: -0.16 0.99 3.83; O 88: -3.05 2.00 -1.55; Ga 13: -2.74 -2.56 -1.34; O 125: 1.38 -2.72 -2.57", "atoms": [{"line": "O 1s of atom 141", "is": "a hydroxyl's O", "neighbours_(and_how_many_O_each_metal_has)": "Zn at 2.05 Å (4 O), Ga at 2.08 Å (5 O), Zn at 2.15 Å (4 O); H at 0.978 Å", "from_the_defect_Å": 0.98, "in_the_perfect_film": "Ga at 1.85 Å (4 O), Zn at 1.92 Å (4 O), Zn at 2.02 Å (4 O)", "moved_from_there_Å": 0.56, "initial-state_shift_in_r²SCAN_eV": 1.03, "of_which_the_change_from_the_perfect_film_eV": 1.34, "shift_with_the_hole_eV": {"r²SCAN": 1.57, "LAK": 1.69, "HSE06": 1.6}}, {"line": "Ga 2p of atom 32", "is": "the most changed metal within 4 Å", "neighbours": "O at 1.82, 1.87, 1.88, 2.08 and 2.28 Å; nearest metal Zn at 2.90 Å", "from_the_defect_Å": 2.42, "in_the_perfect_film": "O at 1.82, 1.85, 1.88 and 1.90 Å; nearest metal Ga at 2.93 Å", "moved_from_there_Å": 0.33, "initial-state_shift_in_r²SCAN_eV": 0.79, "of_which_the_change_from_the_perfect_film_eV": 0.55, "shift_with_the_hole_eV": {"r²SCAN": 0.73, "LAK": 0.8, "HSE06": 0.78}}], "other_atoms_within_4_Å": {"columns": "the atom (and its neighbours), its distance from the defect in Å, its initial-state shift in r²SCAN, and the change in that from the perfect film, in eV", "rows": ["O 116 (Ga2Zn) 2.10 0.15 0.23", "Zn 61 (4 O) 2.39 0.33 0.44", "Zn 47 (4 O) 2.43 -0.06 0.29", "O 126 (Ga2Zn) 2.49 -0.08 0.06", "Ga 10 (5 O) 2.60 0.31 0.16", "O 138 (Ga2Zn) 2.64 0.23 0.14", "O 145 (Ga2Zn) 2.73 0.12 0.04", "O 79 (Ga3) 2.76 0.79 0.13", "Zn 66 (4 O) 2.99 -0.20 0.07", "Ga 30 (4 O) 3.15 -0.19 0.07", "O 98 (Ga2Zn) 3.19 -0.02 0.02", "Ga 21 (4 O) 3.55 0.14 0.03", "Ga 33 (4 O) 3.55 0.31 0.15", "O 76 (GaZn2) 3.57 -0.30 0.43", "O 122 (GaZn2) 3.68 0.17 0.19", "O 86 (Ga3) 3.72 0.77 0.39", "O 94 (Ga2Zn2) 3.87 0.32 0.17", "O 77 (Ga2Zn) 3.96 0.01 0.07", "O 88 (GaZn2) 3.97 -0.23 0.16", "Ga 13 (4 O) 3.98 0.06 0.27", "O 125 (GaZn3) 3.99 0.61 0.15"]}, "initial-state_shifts_in_r²SCAN_of_the_cell's_89_O_other_than_a_hydroxyl's": {"mean_change_from_the_perfect_film_of_the_13_within_4_Å_eV": 0.17, "greatest_eV": {"here": 1.21, "at_the_same_sites_in_the_perfect_film": 1.25}, "number_over_+0.8_eV": {"here": 1, "at_the_same_sites_in_the_perfect_film": 1}}, "rough_addition_to_the_shifts_beside_the_defect_if_it_were_alone,_with_no_background_or_free_carriers,_as_a_point_charge_in_the_film's_calculated_static_permittivity_eV": 0.24, "mean_seconds_for_one_hole_on_16_vCPUs,_with_the_last_two_starting_from_r²SCAN's_orbitals": {"the start in PBEsol": 272, "r²SCAN": 298, "LAK": 305, "HSE06": 2620}, "run_times": ["r²SCAN ground state, with core levels and field gradients, in VASP, 2 runs (162 to 163 atoms): 502 to 818 s each on 16 vCPUs (AMD EPYC).", "single points with a core hole in r²SCAN, then LAK, then HSE06, in VASP, 2 runs (163 atoms): 3,409 to 3,584 s each on 16 vCPUs (AMD EPYC, Intel Xeon).", "LAK ground state, with core levels and field gradients, in VASP (163 atoms): 651 s on 16 vCPUs (AMD EPYC).", "HSE06 ground state, with core levels and field gradients, in VASP (163 atoms): 4,522 s on 16 vCPUs (AMD EPYC)."]}